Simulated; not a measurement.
{"material": "Fm-3m Ni(100) on Fm-3m ZrN(100)", "family": "joints between two conductors", "design": {"substrate": "ZrN", "film": "Ni", "fit": 1}, "method": "One abrupt interface between two stoichiometric slabs in vacuum, at 0 K, with the film strained to the substrate. Indices are on the axes of each space group's standard setting. Each crystal was relaxed beforehand in r²SCAN+rVV10 in VASP. The learned potential PET-MAD ranked its faces and endings, and with D3 chose the arrangement, and but for magnetic metals and some other magnets set the film's thinning and inner displacements and each slab's far face, which DFT holds as they are. r²SCAN+rVV10 in our DFT code (PAW, 480 eV, dipole correction) relaxed up to 6 Å on each side of the interface, and the same atoms of each slab alone, for up to three pairs of endings. The values are those of the pair with the highest work of separation less the cost of its two cuts, which is the potential's less what the bare slabs gain in DFT.", "check_against_measurements": {"summary": "The works were compared with published values for 30 pairs. The 6 pairs of solid elements, whose values rest on estimated surface energies, were 0.27 J/m² off (root mean square), but the 24 of a metal on a carbide, nitride or boride, mostly measured as liquid drops and then raised by 28% (the median by which the solid metals' calculated surface energies exceed their liquids' measured surface tensions), were 1.3 J/m² too high on average, and their differences hardly beat predicting none (1.15 against 1.26 J/m²). The work functions of 41 faces, nearly all of elements, were 0.31 eV off, and 0.11 eV too low on average. Works between other compounds, and the distance, are unchecked. About a fifth of the library was added after this comparison: most of its magnets, ordered alloys and semimetals, every crystal of over 24 atoms, and those with Pr, Nd or a noble gas.", "properties": {"work of separation": {"bar": "missed, with an error in a change of 1.18 J/m², against a bar of 0.45 and 1.44 for predicting no change", "least_change_taken_as_resolved": "1.45 J/m²"}, "contact potential": {"bar": "missed, with an error in a change of 0.41 eV, against a bar of 0.30 and 0.82 for predicting no change", "least_change_taken_as_resolved": "0.45 eV"}}}, "warnings": ["Nothing tests how far the two crystals would react in time, or whether this interface could be grown. Other faces, endings or oxygen contents can give very different values."], "substrate": {"formula": "ZrN", "space_group": "Fm-3m", "lattice_lengths_A": [4.58, 4.58, 4.58], "face": "(100)", "cells_in_the_ending": 1, "outer_planes_before_relaxing": "ZrN, ZrN at 2.3 Å", "on_the_relaxed_bare_face": "each element's outermost atom lies at a depth of 0.0 Å for N and 0.1 Å for Zr", "bare_work_function_eV": 2.12}, "film": {"formula": "Ni", "space_group": "Fm-3m", "lattice_lengths_A": [3.469, 3.469, 3.469], "face": "(100)", "cells_in_the_ending": 1, "outer_planes_before_relaxing": "Ni, Ni at 1.7 Å", "note": "The lattice lengths are the unstrained crystal's, and the bare levels the strained film's.", "bare_work_function_eV": 5.11}, "fit": "9 cells of Ni(100) on 5 of ZrN(100), with [01-1] along [01-3], in 52.4 Å² and 123 atoms; the film is strained by −1.6% and −1.6% in the plane and +1.8% along its normal", "values": {"work_of_separation_J_per_m2": 3.09, "shortest_distance_across_A": 2.08, "contact_potential_eV": 2.99}, "standard_errors": {}, "definitions": {"work_of_separation_J_per_m2": "The energy to part the interface into two relaxed slabs, with the film still strained.", "shortest_distance_across_A": "The shortest distance between an atom of the substrate and one of the film.", "contact_potential_eV": "The film's work function less the substrate's, on the bare faces that join."}, "search": ["the learned potential PET-MAD, with D3's dispersion, relaxed 32 placings, and has a work of separation of 3.04 J/m² for this one", "ZrN ends, before relaxing and in one cell of its face, in ZrN, ZrN at 2.3 Å", "in the search, ferromagnetic Ni kept its bulk's structure throughout"], "other_endings": [], "bonding": "shortest distance across 2.08 Å (Ni–N, the film's atom first); contacts within 1.17 times their covalent radii and 0.7 Å of both atoms' shortest: Ni–N 7.6 per nm² at 2.08–2.11 Å, Ni–Zr 17.2 per nm² at 2.45–2.65 Å", "structure": {"cell_A": [[3.239, 6.477, 0.0], [-6.477, 3.239, 0.0], [0.0, 0.0, 38.4]], "symbols": "Zr N Zr N Zr N Zr N Zr N Zr N Zr N Zr N Zr N Zr N Zr N Zr N Zr N Zr N Zr N Zr N Zr N Zr N Zr N Zr N Zr N Zr N Zr N Zr N Zr N Zr N Zr N Zr N Zr N Zr N Ni Ni Ni Ni Ni Ni Ni Ni Ni Ni Ni Ni Ni Ni Ni Ni Ni Ni Ni Ni Ni Ni Ni Ni Ni Ni Ni Ni Ni Ni Ni Ni Ni Ni Ni Ni Ni Ni Ni Ni Ni Ni Ni Ni Ni Ni Ni Ni Ni Ni Ni Ni Ni Ni Ni Ni Ni Ni Ni Ni Ni Ni Ni", "substrate_atoms": 60, "positions_from_the_learned_potential_A": [[-1.62, 4.86, 7.11], [-3.23, 6.48, 6.9], [-3.24, 3.24, 9.29], [-1.62, 4.86, 9.26], [-1.62, 4.86, 11.57], [-0.0, 3.24, 11.57], [-3.24, 3.24, 13.86], [-1.62, 4.86, 13.86], [-1.62, 4.86, 16.16], [-3.24, 3.24, 16.22], [-3.3, 3.26, 18.65], [-1.63, 4.85, 18.35], [-1.62, 8.1, 7.11], [-6.47, 3.24, 6.9], [-3.24, 6.48, 9.29], [-1.62, 8.1, 9.26], [-1.62, 8.1, 11.57], [-0.0, 6.48, 11.57], [-3.24, 6.48, 13.86], [-1.62, 8.1, 13.86], [-1.62, 8.1, 16.15], [-3.24, 6.48, 16.21], [-3.18, 6.45, 18.65], [-1.62, 8.09, 18.28], [-4.86, 4.86, 7.11], [0.0, 3.24, 6.9], [-3.24, 9.71, 9.29], [-4.86, 4.86, 9.26], [-4.86, 4.86, 11.57], [-3.24, 3.24, 11.57], [0.0, 0.0, 13.86], [-4.86, 4.86, 13.86], [-4.86, 4.86, 16.16], [0.0, 0.0, 16.22], [-3.26, 9.66, 18.65], [-4.85, 4.86, 18.36], [1.62, 4.86, 7.11], [0.0, 6.48, 6.9], [-0.0, 3.24, 9.29], [1.62, 4.86, 9.26], [1.62, 4.86, 11.57], [-3.24, 6.48, 11.57], [0.0, 3.24, 13.86], [1.62, 4.86, 13.86], [1.62, 4.86, 16.16], [0.0, 3.24, 16.22], [0.0, 3.25, 18.61], [1.61, 4.86, 18.36], [-1.62, 1.62, 7.11], [-3.23, 3.24, 6.9], [-0.0, 6.48, 9.29], [-1.62, 1.62, 9.26], [-1.62, 1.62, 11.57], [-0.0, 0.0, 11.57], [0.0, 6.48, 13.86], [-1.62, 1.62, 13.86], [-1.62, 1.62, 16.16], [0.0, 6.48, 16.22], [0.02, 6.54, 18.65], [-1.61, 1.61, 18.35], [-4.33, 5.37, 31.5], [-2.71, 5.91, 29.73], [-4.33, 5.37, 27.97], [-2.71, 5.91, 26.2], [-4.33, 5.37, 24.44], [-2.71, 5.91, 22.67], [-4.33, 5.37, 20.91], [-3.25, 7.53, 31.5], [-1.63, 8.07, 29.73], [-3.25, 7.53, 27.97], [-1.63, 8.07, 26.2], [-3.25, 7.53, 24.44], [-1.63, 8.07, 22.67], [-3.25, 7.53, 20.91], [-5.41, 3.21, 31.5], [-3.79, 3.75, 29.73], [-5.41, 3.21, 27.97], [-3.79, 3.75, 26.2], [-5.41, 3.21, 24.44], [-3.79, 3.75, 22.67], [-5.41, 3.21, 20.91], [-2.17, 4.29, 31.5], [-0.56, 4.83, 29.73], [-2.17, 4.29, 27.97], [-0.56, 4.83, 26.2], [-2.17, 4.29, 24.44], [-0.56, 4.83, 22.67], [-2.17, 4.29, 20.91], [-1.1, 6.45, 31.5], [0.52, 6.99, 29.73], [-1.1, 6.45, 27.97], [0.52, 6.99, 26.2], [-1.1, 6.45, 24.44], [0.52, 6.99, 22.67], [-1.1, 6.45, 20.91], [-3.25, 2.13, 31.5], [-1.63, 2.67, 29.73], [-3.25, 2.13, 27.97], [-1.63, 2.67, 26.2], [-3.25, 2.13, 24.44], [-1.63, 2.67, 22.67], [-3.25, 2.13, 20.91], [-0.02, 3.21, 31.5], [1.6, 3.75, 29.73], [-0.02, 3.21, 27.97], [1.6, 3.75, 26.2], [-0.02, 3.21, 24.44], [1.6, 3.75, 22.67], [-0.02, 3.21, 20.91], [1.06, 5.37, 31.5], [2.68, 5.91, 29.73], [1.06, 5.37, 27.97], [2.68, 5.91, 26.2], [1.06, 5.37, 24.44], [2.68, 5.91, 22.67], [1.06, 5.37, 20.91], [-1.1, 1.05, 31.5], [0.52, 1.59, 29.73], [-1.1, 1.05, 27.97], [0.52, 1.59, 26.2], [-1.1, 1.05, 24.44], [0.52, 1.59, 22.67], [-1.1, 1.05, 20.91]], "relaxed_positions_A": [[-1.62, 4.86, 7.11], [-3.23, 6.48, 6.9], [-3.24, 3.24, 9.29], [-1.62, 4.86, 9.26], [-1.62, 4.86, 11.57], [0.0, 3.24, 11.57], [-3.24, 3.24, 13.86], [-1.62, 4.86, 13.86], [-1.62, 4.85, 16.17], [-3.24, 3.24, 16.22], [-3.3, 3.23, 18.56], [-1.65, 4.82, 18.43], [-1.62, 8.1, 7.11], [-6.47, 3.24, 6.9], [-3.24, 6.48, 9.29], [-1.62, 8.1, 9.26], [-1.62, 8.1, 11.57], [0.0, 6.48, 11.57], [-3.24, 6.48, 13.86], [-1.62, 8.1, 13.86], [-1.62, 8.09, 16.13], [-3.24, 6.47, 16.22], [-3.18, 6.48, 18.57], [-1.62, 8.09, 18.26], [-4.86, 4.86, 7.11], [0.0, 3.24, 6.9], [-3.24, 9.71, 9.29], [-4.86, 4.86, 9.26], [-4.86, 4.86, 11.57], [-3.24, 3.24, 11.57], [0.0, 0.0, 13.86], [-4.86, 4.86, 13.86], [-4.86, 4.86, 16.17], [-0.0, 0.0, 16.22], [-3.23, 9.65, 18.56], [-4.84, 4.89, 18.42], [1.62, 4.86, 7.11], [0.0, 6.48, 6.9], [-0.0, 3.24, 9.29], [1.62, 4.86, 9.26], [1.62, 4.86, 11.57], [-3.24, 6.48, 11.57], [0.0, 3.24, 13.86], [1.62, 4.86, 13.86], [1.61, 4.86, 16.17], [-0.0, 3.24, 16.24], [-0.0, 3.24, 18.58], [1.58, 4.88, 18.43], [-1.62, 1.62, 7.11], [-3.23, 3.24, 6.9], [-0.0, 6.48, 9.29], [-1.62, 1.62, 9.26], [-1.62, 1.62, 11.57], [0.0, 0.0, 11.57], [0.0, 6.48, 13.86], [-1.62, 1.62, 13.86], [-1.61, 1.61, 16.17], [0.0, 6.47, 16.22], [-0.01, 6.54, 18.57], [-1.59, 1.59, 18.43], [-4.33, 5.37, 31.38], [-2.71, 5.91, 29.61], [-4.33, 5.37, 27.85], [-2.71, 5.91, 26.08], [-4.34, 5.36, 24.33], [-2.66, 5.83, 22.56], [-4.52, 5.19, 20.45], [-3.25, 7.53, 31.38], [-1.63, 8.07, 29.61], [-3.25, 7.53, 27.85], [-1.63, 8.07, 26.08], [-3.25, 7.51, 24.32], [-1.63, 8.07, 22.62], [-3.17, 7.37, 20.94], [-5.41, 3.21, 31.38], [-3.79, 3.75, 29.61], [-5.41, 3.21, 27.85], [-3.79, 3.75, 26.08], [-5.43, 3.21, 24.32], [-3.84, 3.83, 22.54], [-5.57, 3.13, 20.93], [-2.17, 4.29, 31.38], [-0.55, 4.83, 29.61], [-2.17, 4.29, 27.85], [-0.55, 4.83, 26.08], [-2.16, 4.3, 24.34], [-0.47, 4.88, 22.57], [-2.01, 4.48, 20.48], [-1.09, 6.45, 31.38], [0.53, 6.99, 29.61], [-1.09, 6.45, 27.85], [0.53, 6.99, 26.08], [-1.07, 6.45, 24.33], [0.61, 7.04, 22.55], [-0.94, 6.52, 20.93], [-3.25, 2.13, 31.38], [-1.63, 2.67, 29.61], [-3.25, 2.13, 27.85], [-1.63, 2.67, 26.08], [-3.25, 2.15, 24.32], [-1.68, 2.76, 22.56], [-3.33, 2.28, 20.93], [-0.01, 3.21, 31.38], [1.61, 3.75, 29.61], [-0.01, 3.21, 27.85], [1.61, 3.75, 26.08], [-0.01, 3.21, 24.32], [1.65, 3.67, 22.56], [-0.01, 3.23, 21.03], [1.07, 5.37, 31.38], [2.69, 5.91, 29.61], [1.07, 5.37, 27.85], [2.69, 5.91, 26.08], [1.08, 5.36, 24.34], [2.61, 5.86, 22.55], [1.26, 5.21, 20.46], [-1.09, 1.05, 31.38], [0.53, 1.59, 29.61], [-1.09, 1.05, 27.85], [0.53, 1.59, 26.08], [-1.11, 1.06, 24.33], [0.44, 1.55, 22.56], [-1.27, 1.24, 20.46]], "largest_force_eV_per_A": 0.055}, "run_times": ["structure search with the learned potential PET-MAD and D3 (123 atoms): 98 s on 16 vCPUs (AMD EPYC).", "r²SCAN+rVV10 relaxation of a slab in our DFT code, 3 runs (60 to 123 atoms): 29 to 1,102 s each on 16 vCPUs (AMD EPYC).", "r²SCAN+rVV10 single point of a slab in our DFT code (123 atoms): 750 s on 60 vCPUs (Intel Xeon).", "r²SCAN+rVV10 single point of a slab in our DFT code, 2 runs (60 to 63 atoms): 22 to 86 s each on 16 vCPUs (AMD EPYC, Intel Xeon)."]}